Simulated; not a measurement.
{"formula": "SrSO4", "space_group": "Pnma", "property": "point defect", "of": {"defect": "Fe on Sr's site"}, "method": {"name": "r²SCAN supercell at one k-point, searched from several starting structures in PBEsol, corrected for its size, and set against HSE06's band edges", "program": "VASP 6.6.1, with our DFT code for the band edges and the permittivity, and pydefect 0.10.1 for the correction", "known_error": "Twenty-nine levels of Ti to Cu, nearly all in tetrahedral semiconductors, were 0.2 eV from measured ones on average, but both in gaps of over 3.5 eV were 0.8 too high; formation energies were 0.5 eV off for Schottky and Frenkel pairs, nearly all in halides, and a like calculation of neutral oxygen vacancies was 0.8 eV off."}, "notes": ["Charges from +4 to −4 were calculated, in a supercell of 96 atoms whose images lie 10.8 Å apart. There, at one mean-value k-point, away from Γ, VASP relaxed 48 defect structures with PBEsol, and then, with r²SCAN, the best at each charge that the defect held. A relaxation stops, often at its first step in the second functional, once it is predicted to gain under 4 meV more in the first or 8 meV in the second, and that gain is counted. One that runs out of steps may have up to 50 meV left. The size correction (after Kumagai and Oba) uses a static permittivity of 8 to 38 by axis.", "An electron that might trap itself beside it wasn't sought. Only the nearest neighbours are listed, so longer bonds may be left out.", "The remaining notes are on the crystal's structure and ground state.", "The gap in r²SCAN is typically 20 to 30% too narrow, by our tests."], "caution": "Some of these results are doubtful; see the notes after them.", "values": {"stable_charges": null, "transition_levels": null, "formation_energy_with_fermi_level_at_valence_band_top_eV": null, "formation_energy_with_fermi_level_in_mid_gap_eV": null}, "structure": {"cell": {"a": 8.361, "b": 5.353, "c": 6.883}, "sites": [["Sr", "4c", 0.1838, 0.25, 0.1572], ["S", "4c", 0.0629, 0.25, 0.6842], ["O", "4c", 0.1952, 0.25, 0.542], ["O", "4c", 0.4057, 0.25, 0.9095], ["O", "8d", 0.0781, 0.0249, 0.8104]], "relaxed_in": "r²SCAN", "starting_structure": "a measured one from the Crystallography Open Database"}, "ground_state": {"method": "r²SCAN", "program": "our DFT code", "energy_above_hull_meV_per_atom": 0, "magnetic_order": "none"}, "notes_on_the_results": {"notes": ["The band edges are HSE06's, by our DFT code, 8.1 eV apart. Aligned by the mean electrostatic potential, HSE06's valence-band top lies 0.84 eV below r²SCAN's, and its conduction-band bottom 0.30 eV above r²SCAN's, whose gap is 6.96 eV with the supercell's settings. Unless it is said below, a deep level stays put while those edges move, so its depth changes by that edge's shift.", "The defect's levels aren't settled, since at a charge of −1, −2, −3 and −4 a run didn't finish or didn't settle.", "The study goes on without counting those runs of the defect, so none of the numbers below is settled. That leaves no calculated state at a charge of −3 and −4, though one there may be stable. It may lie far lower, so any formation energy below may be far too high, and any charge beyond those that were calculated is a guess. As the Fermi level rises through the gap, the defect's charge goes from +1 to 0, then −1, then −2. (+1/0) lies 2.40 eV above the valence-band top and 5.70 eV below the conduction-band bottom. (0/−1) lies 5.50 eV above the valence-band top and 2.59 eV below the conduction-band bottom. (−1/−2) lies 7.48 eV above the valence-band top and 0.62 eV below the conduction-band bottom.", "At a charge of 0, with four unpaired electrons and 95% of the atoms' spin on one Fe, it has 5 O at 2.07 to 2.21 Å, where Sr had 10 O at 2.52 to 2.97 Å (of which 5 O are now 3.05 to 3.48 Å away), and lies 0.6 Å off the site. At a charge of −1, with three unpaired electrons and 98% of the atoms' spin on one Fe, it has 5 O at 2.18 to 2.56 Å, where Sr had 10 O at 2.52 to 2.97 Å (of which 5 O are now 3.24 to 3.54 Å away), and lies 0.7 Å off the site. At a charge of +1, with five unpaired electrons and 86% of the atoms' spin on one Fe, it has 5 O at 1.92 to 2.02 Å, where Sr had 10 O at 2.52 to 2.97 Å (of which 5 O are now 3.12 to 3.58 Å away), and lies 0.8 Å off the site, and 4 O atoms have moved 0.6 to 0.7 Å towards the defect's site. At a charge of −2, with four unpaired electrons and 96% of the atoms' spin on one Fe, it has 3 O at 2.33 to 2.49 Å, where Sr had 10 O at 2.52 to 2.97 Å (of which 7 O are now 3.06 to 3.51 Å away), and lies 0.5 Å off the site.", "Formation energy, not settled: 1.40 eV with the Fermi level in mid-gap (−0.99 eV at the valence-band top and −1.80 eV at the conduction-band bottom), under the conditions of growth that favour the defect most, with chemical potentials, counted from the elements at 0 K, of −1.40 eV for Fe and −6.94 eV for Sr, in equilibrium with solid Fe₂O₃ from the Materials Project, solid FeS₂ from the Materials Project and solid Fe₂(SO₄)₃ from the Materials Project. Where the energy is below zero, the defect would form until it had moved the Fermi level.", "At a charge of −1 the defect can capture a hole from the valence-band top, which frees 5.50 eV. Its luminescence isn't settled, since its levels aren't, so these numbers are only for information. The atoms then move, by 4.0 amu^½ Å in mass-weighted distance, and give 1.35 eV to phonons, so the emission peaks at 4.15 eV. Of that relaxation, 0.57 eV is the correction for the cell's size, mostly for the ions' polarisation beyond it. The motion and its forces are only those within the cell. By the forces that set off that motion, the phonons' mean energy is 64 meV, and so the Huang–Rhys factor is 21. That makes the band 0.69 eV wide at half its height in the cold, and 0.75 eV at 300 K. The two states' parabolas cross 3.2 eV up, which is the classical barrier to capture without light. Any error in HSE06's gap passes into these energies.", "At a charge of +2, 0, −1, −2, −3 and −4 at least one starting structure didn't settle, or rearranged the whole cell, and is left out. Where Fe has a partly filled d or f shell, its levels are less sure, since r²SCAN misplaces such a shell. At a charge of +4 a state with two unpaired electrons lay lowest in PBEsol, but had some of its charge in a band. So the one that was kept, with no unpaired electrons, may be an excited state, and that charge more stable than it seems.", "Another form of this crystal is 2 meV per atom lower, so this one may be unstable to a distortion that this supercell can't hold."]}, "run_times": {"this_property": ["Our DFT code, r²SCAN single point (24 atoms, 36 k-points): 10 s on 4 vCPUs (AMD EPYC).", "Our DFT code, HSE06 single point with band energies (24 atoms, 24 k-points, bands at 3 k-points): 70 s on 16 vCPUs (AMD EPYC).", "Our DFT code, r²SCAN single point with band energies (24 atoms, 90 k-points, bands at 4 k-points): 19 s on 4 vCPUs (AMD EPYC).", "Our DFT code, r²SCAN DFPT Γ-point phonons, permittivity and Born charges with their ground state (24 atoms, 36 k-points, further k-points of its own for the field's response): 47 s on 16 vCPUs (AMD EPYC).", "pydefect, finite-size charge corrections, 34 runs: 2 to 5 s each on 4 vCPUs (AMD EPYC), summing to 1.8 min.", "Its runs, timed or not, include those on the perfect crystal, and any on an element, but not those behind its hull of competing phases."]}}